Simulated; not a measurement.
{"title": "A matched pair for the selective deposition of HfO₂: Hf(MeCp)₂Me(OMe), with no inhibitor, on W(110) and on SiO₂", "precursor": "Hf(MeCp)₂Me(OMe) [methoxo(methyl)bis(methylcyclopentadienyl)hafnium]", "series": ["Selective deposition: Hf(MeCp)₂Me(OMe) [methoxo(methyl)bis(methylcyclopentadienyl)hafnium], with no inhibitor, on two surfaces. The first is each member in turn, and the second is amorphous SiO₂ with 4.1 OH per nm²", "Selective deposition: each precursor, with no inhibitor, on two surfaces. The first is bare W(110), and the second is amorphous SiO₂ with 4.1 OH per nm²"], "method": "Plane-wave PAW DFT, on periodic slabs. Learned potentials quenched any glass and proposed the poses and paths, and r²SCAN+rVV10 refined the lowest, so it gives the structures, bond lengths and charges. The other functionals' energies are single points on those structures, with hybrids only where the slab has a gap. A lower pose or path may exist, and only a few sorts of first reaction were searched.", "known_errors": "Such calculations failed our test of whether they predict a measured selectivity. A kinetic rule, which we fixed beforehand, turned their energies into a call of growth on one surface, on the other, or with no selectivity. It was right for 22 of 50 published cases (44%), where always saying “no selectivity” is right for 25. Of the 25 selective cases it got 6 and had 3 backwards, and it called 9 of the other 25 selective. Where all the functionals agreed it was right for 19 of 38. On 24 further cases it got 11, as does that same guess. This tests the slabs, the energies and that rule together, and says nothing of any one energy's accuracy. The simpler comparisons of rates that are given here weren't tested themselves, and neither they nor the methods' agreement should be read as a forecast of whether or where a film grows. Each surface is one small, ideal patch, which is taken to stay as it is. A rate is that of the most reactive site that was found, however scarce, so a face with few such sites can seem as reactive as one with many. Steps, grain boundaries, dirt, later reactions, the precursor's decomposition in the gas and the growth of nuclei are left out, so a ratio of first steps' rates isn't a film's selectivity. This method's transition states missed our check against measurements: r²SCAN+rVV10 put 18 of 19, mostly of small molecules on silicon and metals, lower against the gas than experiments do, and was off by 0.38 eV on average (76% of their mean size, or 3.7 decades in a rate at 250 °C), and rev-vdW-DF2 by 0.30 eV (59%). A second check judged r²SCAN+rVV10's mean errors by pass marks that we fixed beforehand. Its measurements are mostly of small molecules, and its desorptions mostly of weakly bound ones, near 200 K. The 55 free-energy barriers to desorption from metals were 22% off, mostly too high, which passes, but is no better than guessing one value for all (rev-vdW-DF2 was 30% off, mostly too low, and misses). Without Au and Ag r²SCAN+rVV10's error is 32%, which would miss. The 31 on bare oxides and graphite were 18% off, which passes (rev-vdW-DF2 was 29% off, and misses). The 20 prefactors of desorption were 1.5 decades off, mostly too high, which only just passes, but is no better than guessing one value for all. The 16 free-energy barriers to a first reaction on metals were 26% off, mostly too low, which misses (rev-vdW-DF2 was 26% off, mostly too low, and misses). The 14 free-energy barriers to a layer's decomposition on metals were 51% off, mostly too high, which misses, and is no better than guessing one value for all (rev-vdW-DF2 was 50% off, and misses). The worst was four times too high, in a perfect layer that left its fragments no free site, and 3 more layers gave no value. The 10 chances that a precursor reacts at a collision were 4.2 decades off, too high in 8, which misses, and is no better than guessing one value for all (rev-vdW-DF2 was 4.0 decades off, too high in 8, and misses). About half of those references are our estimates from the dose that saturates a face, whereas the calculation is for its best site. The 12 chances that H₂ or CH₄ reacts at a collision with a metal were 1.6 decades off, too high in 12, which passes (rev-vdW-DF2 was 1.0 decades off, too high in 10, and passes). The 43 full layers' densities were 27% off, which misses. On metals the outcome was right for 42 of 43 molecules that react on heating, and 18 of 27 that leave whole, which misses. Another 5 of its slowest cases hadn't ended. No rate was checked for a precursor of Mo, Ru or Hf, on a native oxide, or for any precursor on a layer. The SiO₂ slab isn't in its lowest form. The values here count from the slab as it was prepared, unless they say otherwise.", "definitions": "Energies are electronic ones, in eV, with no zero-point term. A binding energy, a top and a reaction energy count from the surface and the molecule apart, and are negative where they lie lower. A reaction's top is its highest saddle, or what stands in for one, and its products may lie higher still. Its barrier is that top above the whole molecule's bound state, as it's given. No barrier was searched between that state and the gas or a path's start, so the desorption barrier is taken as the binding's size. A reaction's values are those of the site where its path was followed, and its product may lie lower at another. A table of the fastest reaction's rates takes each method's own fastest at each temperature. A star marks what is bound to the surface, and ·H a molecule or ligand that has taken up a hydrogen.", "rates": {"about": "Rates are by transition-state theory, from each named method's energies on r²SCAN+rVV10's structures, with a value for each temperature. The spread is the range of the methods' logarithms. rev-vdW-DF2 and optB88-vdW are close kin, so their agreement shows little. Gases are ideal, with their translation, rigid rotation, symmetry number and spin. Calculated vibrations are r²SCAN+rVV10's harmonic ones, of the whole molecule and of the surface's light atoms that it engages. A small imaginary one counts as real, and any under 50 cm⁻¹ is raised to that. Estimated vibrations come from a rule of ours, which turns a gas's rigid motions into soft vibrations and is fitted to calculated ones, so their prefactors are only typical ones. On 919 calculated states, most of them outside that fit, it misses the free energy's thermal part by 12% on average (about 13-fold in a rate at 280 °C), and by far more with bulky ligands, so it's shifted to match a like calculated state where there is one. Every site is taken to cover 0.2 nm², to match the calculated one, to ignore its neighbours and to trap each molecule that strikes it while it's empty. Desorption follows from that by detailed balance. “At once” marks a constant over kT/h, about 10¹³ s⁻¹, where this theory fails and no spread is given. A reaction's rate is how fast an unreacted site is converted for good, if that were its only reaction. A product can fall back until its by-product leaves, or until a further step uses it up, which is assumed to take a second. Only the time that a site spends unreacted is counted, so a rate can exceed that step's. An H atom that splits off an arriving molecule on a metal is assumed not to return. The rate includes the wait for a molecule, so it can't exceed the collisions, and methods that all reach that limit may still differ on the barrier. Tunnelling, other conformers and a weakly bound molecule's free gliding are left out, so the spread isn't the whole error. These are single steps on an ideal face, and not rates of growth.", "celsius": [150, 250, 350], "pressures_Pa": {"precursor": 10}}, "surfaces": {"W(110)": {"is": "bare W(110)", "work_function_eV": {"r²SCAN+rVV10": 4.99}}, "SiO₂": {"is": "amorphous SiO₂ with 4.1 OH per nm²", "note": "This is one patch of 1.5 nm² of one glass, whose sites differ from each other and from other patches'. It has strained small rings, and hollows about 5 Å deep.", "its_form_here": "These are the values of another form of the surface, 0.02 eV below the prepared one in r²SCAN+rVV10, to which it relaxed once a molecule was taken off.", "slab's_band_edges_from_the_vacuum_eV": {"r²SCAN+rVV10": {"highest_filled": -7.93, "lowest_empty": -1.73}, "HSE06-D3(BJ)": {"highest_filled": -8.87, "lowest_empty": -1.54}}}}, "precursor_on_the_clean_surfaces": {"SiO₂": {"cell": "1.45 nm², 101 atoms before the gas, 1×1 k-points and 540 eV", "whole_molecule": {"held_by": "1 hydrogen bond between its O and the face's H", "shortest_distances_Å": {"its O to the face's H": 1.56}, "its_most_stretched_bond": "Hf–O, by 4%", "bader_charge_of_the_bound_molecule_e": 0.09, "binding_energy_eV": {"r²SCAN+rVV10": -1.55, "rev-vdW-DF2": -1.45, "optB88-vdW": -1.84, "HSE06-D3(BJ)": -1.7, "ωB97M-V": -1.61, "spread": "0.39 eV (25%)"}, "vibrations": "calculated", "desorption": {"log10_prefactor_per_second_at_250_C": 20.0, "log10_rate_constant_per_second": {"r²SCAN+rVV10": [2.6, 6.0, 8.2], "rev-vdW-DF2": [3.8, 6.9, 9.0], "optB88-vdW": [-0.9, 3.1, 5.8], "HSE06-D3(BJ)": [0.8, 4.5, 6.9], "ωB97M-V": [1.9, 5.4, 7.7], "spread": [4.7, 3.8, 3.2]}}}, "fastest_reaction_by_r²SCAN+rVV10_at_250_C": {"equation": "O–H* + Hf(MeCp)₂Me(OMe) → O–Hf(MeCp)₂(OMe)* + CH₄", "doubts": ["Some of these results are doubtful; see the notes after them."], "sort": "exchange of its Me with the face's O–H", "lengths_at_its_top_Å": {"O–H, parting": 1.29, "Hf–C, parting": 2.41, "H–C, forming": 1.38, "Hf–O, forming": 3.57}, "reaction_energy_with_the_by_product_in_the_gas_eV": {"r²SCAN+rVV10": -2.88, "rev-vdW-DF2": -2.74, "optB88-vdW": -3.15, "HSE06-D3(BJ)": -2.94, "ωB97M-V": -2.95, "spread": "0.41 eV (14%)"}, "desorption_barrier_of_the_by_product_eV": "The products lie under 0.1 eV higher apart than where the path ended, which may be a strained state.", "vibrations": "calculated and estimated", "log10_prefactor_per_second_at_250_C": 12.4, "notes_on_the_results": {"doubts": ["Another proposed path, which might be lower, came to nothing in DFT."]}}, "other_reactions": [{"equation": "O–H* + Hf(MeCp)₂Me(OMe) → O–Hf(MeCp)₂Me* + MeOH", "r²SCAN+rVV10": {"reaction_energy_with_the_by_product_in_the_gas_eV": -1.07}}]}}, "comparison": {"about": "These are calculated steps on ideal slabs, and no forecast of whether or where a film grows, even where the methods agree. A rule that we built on such steps called 22 of 50 published cases of selective deposition rightly (44%), where always saying “no selectivity” gets 25. What follows comes from the same states as the rates above. The precursor's uptake is how often an empty site gains it for at least a second. Where the bound molecule stays that long, every collision is assumed to count, less any that a calculated saddle before that state turns back. Otherwise it's the collisions times the chance of its likeliest reaction that leaves its central atom there. It has a range where a product can fall back or carry that atom off, or where the whole molecule, if it ignored its neighbours, would fill most sites but leaves within a second, as the further step that uses that state up takes a second or no time. Where r²SCAN+rVV10 has a by-product leave within that second, its calculated exit is the further step, and gives no range.", "log10_of_the_precursor's_uptake_on_W(110)_over_that_on_SiO₂": {"r²SCAN+rVV10": [0.1, 0.8, 1.8], "rev-vdW-DF2": [0.1, 0.9, 1.9], "optB88-vdW": [0.0, 0.0, 0.1], "spread": [0.1, 0.9, 1.8]}, "at_250_C": "By r²SCAN+rVV10, on W(110) the precursor binds by 3.1 eV and stays, and is assumed to be taken up at every collision, which is an upper limit, as any barrier on its way in is left out. On W(110) its bound state already has a bond far longer than in the gas, and so is partly reacted. On SiO₂ the precursor is taken up by reacting (O–H* + Hf(MeCp)₂Me(OMe) → O–Hf(MeCp)₂(OMe)* + CH₄), at about 10^3 s⁻¹. Its calculated uptake is within tenfold on the two by all 3 methods. It's over 1 s⁻¹ on both by all 3 methods."}, "run_times": {"about": "Measured hours of all the calculations that this pair draws on, most of which other records share. A card is a GPU.", "programs": ["dft", "dft", "PET-MAD-S 1.6.0", "simple-dftd3 1.7"], "r²SCAN+rVV10": {"core_hours": 688.69, "card_hours": 0.62}, "rev-vdW-DF2": {"core_hours": 38.1}, "optB88-vdW": {"core_hours": 39.88}, "HSE06-D3(BJ)": {"core_hours": 0.08, "card_hours": 0.05}, "ωB97M-V": {"core_hours": 0.22, "card_hours": 0.12}, "searches, and other runs": {"core_hours": 120.17, "card_hours": 0.1}}}